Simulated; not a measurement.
{"formula": "U3Sb4", "space_group": "I-43d", "property": "Mössbauer parameters", "of": {"nucleus": "121Sb"}, "method": {"name": "r²SCAN+rVV10", "program": "dft", "known_error": "In our tests its isomer shifts missed 16 measured ones by 0.5 mm/s on average, and its quadrupole couplings missed 83 measured ones of various elements, three of them Sb's, by 10% in the median."}, "notes": ["The parameters are for atoms at rest. Velocities are for the γ ray of 37.13 keV. The coupling is eQVzz, for the ground level's tabulated quadrupole moment Q of −543 mb (Stone, IAEA, INDC(NDS)-0833, 2021).", "The hyperfine field rests on the calculated magnetic order, leaves out its orbital and dipolar parts, and isn't given as a value. At Sb in Pd₂MnSb it was 15% too large (Phys. Rev. C 13, OSTI 7362589).", "The isomer shift is against InSb, from the density at the nucleus by a straight line that is fitted to the measured shifts of 16 sites. In our tests that line put InSb itself at +0.47 mm/s, and not at zero. How well it ranks similar crystals hasn't been tested.", "Spin–orbit coupling is left out, which can move the gradients at and beside U and Sb. In our tests it moved some heavy elements' by next to nothing, and Bi's in Bi₂Se₃ by over half.", "The gradients are those of the magnetic state, whose order, uneven filling of the orbitals or slight distortion can give a site a gradient or an asymmetry that the structure's symmetry forbids.", "The remaining notes are on the crystal's structure and ground state.", "A partly filled 5f shell has several states in r²SCAN, and a calculation can end in one that is up to 0.1 eV per atom above the lowest, with another gap and another ranking of the magnetic orders. In our tests, r²SCAN's volumes for metals with moments on uranium ran from 4% too small to 7% too large.", "DFT can miss strong correlation in the 5f bands of uranium, so the real states at the Fermi level may be quite different.", "r²SCAN+rVV10 can give a metal moments that are too large, or that the real one lacks, and can choose the wrong order."], "caution": "The crystal's structure or ground state is in some doubt; see the notes after the results.", "values": {"sites": {"Sb": {"isomer_shift_mm_per_s": 0.56, "quadrupole_coupling_mm_per_s": -2.47, "Vzz_1e21_V_per_m2": 5.64, "asymmetry": 0.23, "Vzz_axis": "at 70° to its shortest bond (to U)", "contact_hyperfine_field_T": null}}}, "structure": {"cell": {"a": 9.207}, "sites": [["U", "12a", 0.375, 0, 0.25], ["Sb", "16c", 0.079, 0.079, 0.079]], "relaxed_in": "r²SCAN+rVV10", "starting_structure": "a measured one from the Crystallography Open Database"}, "ground_state": {"method": "r²SCAN+rVV10", "program": "dft", "energy_above_hull_meV_per_atom": 29, "magnetic_order": "ferrimagnetic"}, "notes_on_the_results": {"notes": ["At Sb the calculation gives a contact hyperfine field of −10.0 T, counted as positive along the crystal's net spin moment.", "By Löwdin's projections, Sb's valence shell holds 1.47 s and 3.44 p electrons, of which the p orbital along the axis of Vzz holds 1.12 electrons, and the two across it 1.16 each on average. These counts move charge from anions to cations, so they compare only between sites with like neighbours, and to about 0.03 electron. In our tests an imbalance of under 0.2 electron followed the gradient poorly. In a few test crystals an s electron was worth about −19 mm/s of shift, and a p electron +1.", "The remaining notes are on the crystal's structure and ground state.", "The ground state's moments on uranium are the spins alone, without the orbital moments that spin–orbit coupling brings. The real moments on uranium, and their order, may be quite different, and in many such metals they vanish.", "In its magnetic order, a distortion strains the crystal by up to 0.3% and shifts atoms by up to 0.03 Å, which is averaged out in the structure that is given."]}, "run_times": {"this_property": ["r²SCAN+rVV10 single point with electric field gradients, 2 runs (14 atoms, spin-polarised): 3.6 min (256 k-points) and 4.0 min (8×8×8 k-mesh) on 16 vCPUs (AMD EPYC).", "r²SCAN+rVV10 single point (14 atoms, 256 k-points, spin-polarised): 3.5 min on 16 vCPUs (AMD EPYC).", "Together these used 3.0 vCPU-hours."]}}